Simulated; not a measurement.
{"formula": "Ba2AuZn3", "space_group": "Fmmm", "property": "relaxed structure and formation energy", "method": {"name": "r²SCAN", "program": "dft", "known_error": "On alloys and other crystals with few anions or none in our tests, it missed measured formation enthalpies by 0.05 eV per atom and volumes by 1.5% on average. Its competing phases and elements may have used any of our builds. Put on one zero, their energies agreed within 0.13 meV per atom in nine of ten, but about one magnetic run in fifty ended in another state."}, "notes": ["A learned potential took the relaxation's first steps, and DFT finished it. No distortion of lower symmetry was looked for, except any that an order of spins or orbitals brings, so the crystal may be unstable against one.", "The values with spin–orbit coupling rest on a further run, with no atom moved. All the others leave it out.", "The hull is built from a list of measured and predicted phases of these elements, in the same method. Most of those were relaxed by a learned potential and then loosely by DFT, which in a few left the potential's cell as it was.", "In our tests the cohesive energies of 22 transition metals missed by 0.4 eV per atom on average, and a compound carries its elements' errors in proportion.", "The states at the Fermi level are averaged over about 0.1 eV.", "A label such as Ba1 counts that element's sites, in the structure's order.", "The formation energy is relative to bcc Ba, fcc Au and hcp Zn.", "Our list of phases has no other structure of this formula, so none was compared."], "structure": {"cell": {"a": 9.131, "b": 9.217, "c": 15.984}, "sites": [["Ba", "8f", 0.25, 0.25, 0.25], ["Ba", "8g", 0.2432, 0, 0], ["Au", "8i", 0, 0, 0.1674], ["Zn", "8i", 0, 0, 0.3349], ["Zn", "16m", 0, 0.2472, 0.4173]], "relaxed_in": "r²SCAN", "before_relaxation": {"source": "a calculated one from the Alexandria database", "space_group": "Fmmm", "cell": {"a": 9.12, "b": 9.401, "c": 16.139}, "sites": [["Ba", "8f", 0.25, 0.25, 0.25], ["Ba", "8g", 0.2442, 0, 0], ["Au", "8i", 0, 0, 0.1668], ["Zn", "8i", 0, 0, 0.3348], ["Zn", "16m", 0, 0.2481, 0.417]]}}, "values": {"formation_energy_eV_per_atom": -0.395, "energy_above_hull_meV_per_atom": 33, "cohesive_energy_eV_per_atom": 2.38, "band_gap_eV": 0.0, "states_at_fermi_level_per_eV_per_atom": 0.56, "unenhanced_sommerfeld_coefficient_mJ_per_K2_per_mol_of_atoms": 1.31, "density_g_per_cm3": 6.59, "volume_Å3_per_atom": 28.03, "magnetic_order": "none", "formation_energy_with_spin_orbit_eV_per_atom": -0.399, "band_gap_with_spin_orbit_eV": 0.0, "states_at_fermi_level_with_spin_orbit_per_eV_per_atom": 0.56, "dimensions_of_bonding": 3, "is_polar": false, "nearest_neighbours_Å": {"Zn–Zn": 2.63, "Au–Zn": 2.68, "Ba–Au": 3.48}, "neighbours": {"Ba1": "4 Au at 3.50 Å and 8 Zn at 3.52 Å", "Ba2": "2 Au at 3.48 Å and 10 Zn (4 at 3.48 and 6 at 3.53 Å)", "Au": "3 Zn (1 at 2.68 and 2 at 2.69 Å) and 6 Ba (2 at 3.48 and 4 at 3.50 Å)", "Zn1": "2 Zn at 2.63 Å, 1 Au at 2.68 Å and 6 Ba (4 at 3.52 and 2 at 3.53 Å)", "Zn2": "2 Zn at 2.63 and 2.64 Å, 1 Au at 2.69 Å and 6 Ba (2 at 3.48, 2 at 3.52 and 2 at 3.53 Å)"}, "lowest_mixture_of_other_formulas": [{"formula": "BaZn5", "space_group": "Cmcm", "share_of_atoms": 0.6, "formation_energy_eV_per_atom": -0.26, "structure_is_from": "the Materials Project"}, {"formula": "Ba3Au2", "space_group": "R-3", "share_of_atoms": 0.333, "formation_energy_eV_per_atom": -0.657, "structure_is_from": "the Materials Project"}, {"formula": "BaAu", "space_group": "Pnma", "share_of_atoms": 0.067, "formation_energy_eV_per_atom": -0.789, "structure_is_from": "the Materials Project"}], "energy_above_that_mixture_meV_per_atom": 33}, "notes_on_the_results": {"notes": ["The relaxed crystal is itself among the listed phases, one from Alexandria.", "No lower state came from starting with parallel spins."]}, "run_times": {"relaxation_and_ground_state": ["The learned potential PET-MAD, first guess at the structure, which DFT may not use (12 atoms): 11 s on 4 vCPUs (Intel Xeon).", "r²SCAN single point, 2 runs (12 atoms): 16 s (128 k-points, light settings) and 18 s (32 k-points, spin-polarised) on 4 vCPUs (AMD EPYC).", "r²SCAN single point, 3 runs (12 atoms): from 10 s (128 k-points, spin-polarised, light settings) to 12 s (256 k-points) on 16 vCPUs, summing to 33 s.", "r²SCAN relaxation, 2 runs (12 atoms): 13 s (128 k-points, 5 steps) and 17 s (256 k-points, 4 steps) on 16 vCPUs.", "r²SCAN single point with band energies (12 atoms, 147 k-points, bands at 110 k-points): 10 s on 16 vCPUs (AMD EPYC).", "r²SCAN single point with density of states (12 atoms, 75 k-points, 600-point k-mesh for the density of states): 13 s on 16 vCPUs (AMD EPYC).", "r²SCAN+SOC single point with density of states (12 atoms, 75 k-points, 600-point k-mesh for the density of states): 47 s on 16 vCPUs (AMD EPYC).", "Together these used 38 vCPU-minutes."]}}